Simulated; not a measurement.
{"material": "V on AlP(001)", "family": "semiconductors under one contact", "design": {"semiconductor": "AlP", "face": "(001)", "contact": "V"}, "name": "V on AlP(001)", "semiconductor": "AlP", "semiconductor_face": "(001)", "contact": "V", "contact_structure": "bcc", "contact_space_group": "Im-3m", "spin": "none, so any magnetic order is left out", "terminating_element": null, "segregated_element": null, "method": "Periodic cells of alternating semiconductor and contact, each with two interfaces and its own orientation of the contact, which takes the strain. The learned potential PET-MAD chose each cell's endings and arrangement. Our DFT code then relaxed all but the semiconductor's middle in r²SCAN (PAW, 480 eV). A barrier joins r²SCAN's Fermi level to the bulk's HSE06 band edges through the electrostatic potential in that middle, with spin–orbit coupling in the valence edge. It and the interface energy are means of the cell's two interfaces. The interface energy is against the bulk semiconductor and the strained contact, whose strain energy is the learned potential's, at the chemical potentials given, which are in the middle of any range that is left free, and against the pure element for any added atoms. That with no reservoir has each cell at the potentials that favour it least, of those that the two crystals allow. A relaxation has settled once its forces are under 0.12 eV/Å and the next step promises under 0.03 eV, or once they are under 0.35 eV/Å and two steps have gained under 0.03 eV.", "check_against_measurements": {"summary": "The calculated electron barriers were compared with 84 published values, for cleanly laid metals and a few silicides on 16 semiconductors, and their difference between two semiconductors under one contact was 0.42 eV off (root mean square), or 0.38 eV without two partly finished cases. Diamond, SiC, GaN and ZnO were then set aside, as their barriers had been 0.6 to 1.2 eV off in separate checks of changing the contact, and on the other eleven it was 0.30 eV off, against 0.58 eV for predicting none, with barriers that were 0.16 eV too low on average, and nearly 0.4 eV on ZnS, ZnTe and CdTe. The difference between two contacts on one III–V crystal was worse than predicting none, and so was that between two nitrides or other such compounds on Si or Ge. On Ge, counting a later comparison, six of the seven contacts that were calculated under 0.35 eV measure 0.49 to 0.60. The ordered alloys, InAs, GaSb, AlSb, AlP, BP, BAs, BeTe, CdSe, the polar faces of CdS, compound contacts on any of these but Si and Ge, hole barriers, interface energies and the effect of changing the face are unchecked.", "properties": {"electron barrier": {"bar": "missed, with an error in a change of 0.42 eV, against a bar of 0.40 and 1.50 for predicting no change, once two partly finished cases are counted", "least_change_taken_as_resolved": "0.45 eV"}}, "failed": {"a barrier's change between two contacts on one III–V crystal": "an error in a change of 0.22 eV, against a bar of 0.40 and 0.17 for predicting no change", "a barrier's change between two nitrides or other such compounds on Si or Ge": "an error in a change of 0.36 eV, against a bar of 0.40 and 0.26 for predicting no change"}}, "notes": ["every interface is clean and at 0 K; the search lets the outer 3 to 4 Å of each crystal mix, which for a reactive metal can take up most or all of the contact, as that may be only 11 Å thick", "the search is short and can miss the lowest arrangement, and the barriers have no image lowering or band bending", "the k-mesh is shifted to leave out the zone's centre, so states at a band's very edge aren't sampled; a negative barrier means that the Fermi level lies in the band, and its size is rough", "VASP supplied the band edges' small steps from the k-mesh to the true extrema, and the spin–orbit shift"], "caution": "Some of these results are doubtful; see the notes after them.", "electron_barrier_eV": 0.72, "hole_barrier_eV": 1.53, "hse06_band_gap_eV": 2.26, "interface_energy_J_per_m2": -0.01, "interface_energy_with_no_reservoir_J_per_m2": 0.51, "values_are": "means over the cells", "cells_without_a_result": 0, "barrier_standard_error_eV": 0.14, "barrier_standard_error_is": "from the difference between a cell's two interfaces", "chemical_potentials_against_the_elements_eV": {"Al": -0.75, "P": -0.75, "V": 0.0}, "cells": [{"contact_face": "(100)", "contact_strains_percent": [2.6, 2.6], "area_angstrom2": 74.9, "formula": "Al39P47V69", "electron_barrier_eV": 0.61, "hole_barrier_eV": 1.65, "interface_energy_J_per_m2": -0.13, "rough_electron_barriers_at_the_semiconductors_upper_and_lower_faces_from_the_field_in_its_middle_eV": [0.52, 0.7], "depth_of_the_deepest_atom_whose_bonding_differs_from_the_bulks_angstrom": 4.2, "k_mesh": [4, 4, 1], "largest_force_eV_per_angstrom": 0.112, "relaxation_settled": true, "thickest_mixed_layer_angstrom": 1.8, "contact_atoms": 69, "contact_atoms_over_3.6_angstrom_from_the_semiconductors": 36, "structure_from_the_learned_potential": {"lattice_angstrom": [[3.869, 7.738, 0.0], [-7.738, 3.869, 0.0], [1.329, -1.199, 34.867]], "species": ["V", "V", "V", "V", "V", "V", "V", "V", "V", "V", "V", "V", "V", "V", "V", "V", "V", "V", "V", "V", "V", "V", "V", "V", "P", "P", "P", "P", "P", "P", "V", "Al", "Al", "Al", "Al", "Al", "P", "P", "P", "P", "P", "Al", "Al", "Al", "Al", "Al", "P", "P", "P", "P", "P", "Al", "Al", "Al", "Al", "Al", "P", "P", "P", "P", "P", "Al", "Al", "Al", "Al", "Al", "P", "P", "P", "P", "P", "Al", "Al", "Al", "Al", "Al", "P", "P", "P", "P", "P", "Al", "Al", "Al", "Al", "Al", "P", "P", "P", "P", "P", "Al", "Al", "Al", "Al", "Al", "P", "P", "P", "P", "P", "Al", "Al", "Al", "Al", "V", "V", "V", "V", "P", "P", "P", "P", "P", "P", "V", "V", "V", "V", "V", "V", "V", "V", "V", "V", "V", "V", "V", "V", "V", "V", "V", "V", "V", "V", "V", "V", "V", "V", "V", "V", "V", "V", "V", "V", "V", "V", "V", "V", "V", "V", "V", "V", "V", "V"], "cartesian_positions_angstrom": [[-3.79, 7.411, -14.565], [1.042, 2.575, -14.525], [-0.904, 8.396, -14.519], [0.071, 5.478, -14.471], [-1.867, 1.619, -14.507], [2.969, 6.446, -14.49], [-2.828, 4.503, -14.49], [-5.739, 3.546, -14.486], [1.013, 7.402, -13.1], [-4.752, 5.419, -13.079], [-1.79, 6.415, -13.05], [2.0, 4.519, -13.04], [-2.835, 9.399, -13.051], [-0.873, 3.574, -13.041], [0.066, 0.629, -13.03], [-3.82, 2.592, -13.024], [-3.678, 7.336, -11.829], [1.098, 2.534, -11.621], [-0.969, 8.446, -11.625], [0.107, 5.484, -11.325], [-1.868, 1.664, -11.538], [-2.748, 4.518, -11.504], [2.88, 6.434, -11.473], [-5.761, 3.557, -11.483], [0.936, 7.548, -10.704], [-0.754, 3.504, -10.577], [-4.573, 5.63, -10.563], [-3.068, 9.15, -10.541], [0.013, 0.661, -10.513], [-3.81, 2.585, -10.474], [-5.353, 7.968, -10.211], [-1.505, 5.729, -9.097], [-6.249, 5.683, -8.872], [1.269, 5.982, -8.869], [-1.955, 2.003, -8.866], [-1.608, 9.638, -8.773], [1.93, 3.888, -7.649], [-1.882, 7.633, -7.579], [-1.944, 3.944, -7.523], [-5.802, 3.844, -7.47], [1.892, 7.795, -7.482], [-0.025, 7.738, -6.12], [-3.846, 3.887, -6.128], [-3.855, 7.73, -6.211], [-0.025, -0.019, -6.131], [0.003, 3.879, -6.177], [0.0, 9.673, -4.788], [-3.869, 5.804, -4.788], [-3.869, 9.673, -4.788], [0.0, 1.935, -4.788], [0.0, 5.804, -4.788], [1.935, 5.804, -3.42], [-1.935, 1.935, -3.42], [-1.935, 5.804, -3.42], [-1.935, 9.673, -3.42], [-5.804, 5.804, -3.42], [1.935, 7.738, -2.052], [-1.935, 3.869, -2.052], [-1.935, 7.738, -2.052], [-5.804, 3.869, -2.052], [1.935, 3.869, -2.052], [-3.869, 7.738, -0.684], [0.0, 0.0, -0.684], [0.0, 3.869, -0.684], [0.0, 7.738, -0.684], [-3.869, 3.869, -0.684], [-3.869, 9.673, 0.684], [0.0, 1.935, 0.684], [0.0, 5.804, 0.684], [-3.869, 1.935, 0.684], [-3.869, 5.804, 0.684], [-1.935, 5.804, 2.052], [-1.935, 9.673, 2.052], [-5.804, 5.804, 2.052], [1.935, 5.804, 2.052], [-1.935, 1.935, 2.052], [-1.935, 7.738, 3.42], [-5.804, 3.869, 3.42], [1.935, 3.869, 3.42], [1.935, 7.738, 3.42], [-1.935, 3.869, 3.42], [0.0, 3.869, 4.788], [0.0, 7.738, 4.788], [-3.869, 3.869, 4.788], [-3.869, 7.738, 4.788], [0.0, 0.0, 4.788], [-0.025, 5.783, 6.164], [-3.808, 1.946, 6.146], [-3.918, 5.814, 6.219], [-3.875, 9.659, 6.144], [0.03, 1.95, 6.17], [-1.899, 9.627, 7.418], [1.93, 5.753, 7.51], [-1.877, 1.953, 7.536], [-1.962, 5.757, 7.541], [-5.852, 5.901, 7.634], [1.828, 7.71, 8.784], [-5.845, 3.824, 8.833], [-1.722, 7.701, 8.899], [-1.943, 3.856, 9.034], [1.83, 3.95, 9.082], [-4.012, 11.148, 10.069], [-3.788, 7.299, 10.176], [-0.337, 5.338, 10.214], [-3.967, 4.44, 10.239], [-1.964, 9.601, 10.234], [0.127, 8.372, 10.33], [-1.704, 3.318, 11.568], [1.632, 4.25, 11.619], [-3.62, 9.126, 11.817], [-4.257, 2.437, 11.84], [-2.425, 6.0, 11.914], [-5.447, 5.524, 11.951], [-0.655, 0.755, 11.975], [0.535, 6.924, 12.01], [-1.499, 8.11, 12.723], [-6.373, 3.387, 12.738], [-0.523, 5.121, 12.998], [-3.533, 4.308, 13.024], [-2.585, 1.338, 13.033], [0.414, 2.47, 13.052], [-4.302, 7.208, 13.054], [2.449, 6.285, 13.082], [-4.484, 2.337, 14.39], [-3.388, 9.154, 14.408], [-0.533, 0.449, 14.466], [-2.448, 6.201, 14.46], [-5.397, 5.273, 14.472], [0.402, 7.164, 14.474], [-1.541, 3.318, 14.51], [1.423, 4.303, 14.528], [2.38, 6.229, 15.953], [-4.389, 7.195, 15.949], [-1.518, 8.16, 15.862], [-0.552, 5.253, 15.948], [0.427, 2.35, 15.956], [-6.348, 3.321, 15.87], [-3.465, 4.284, 15.934], [-2.5, 1.386, 15.934], [0.419, 7.196, 17.412], [1.399, 4.287, 17.419], [-3.428, 9.128, 17.395], [-2.474, 6.228, 17.417], [-1.516, 3.314, 17.418], [-0.536, 0.411, 17.418], [-5.38, 5.244, 17.42], [-4.428, 2.346, 17.386], [-1.505, 8.169, 18.856], [-0.526, 5.246, 18.871], [2.368, 6.218, 18.877], [-4.414, 7.198, 18.88], [-3.445, 4.269, 18.852], [-2.473, 1.381, 18.868], [0.425, 2.349, 18.887], [-6.35, 3.31, 18.877]]}, "structure_relaxed_in_r2scan": {"lattice_angstrom": [[3.869, 7.738, 0.0], [-7.738, 3.869, 0.0], [1.332, -1.22, 34.699]], "species": ["V", "V", "V", "V", "V", "V", "V", "V", "V", "V", "V", "V", "V", "V", "V", "V", "V", "V", "V", "V", "V", "V", "V", "V", "P", "P", "P", "P", "P", "P", "V", "Al", "Al", "Al", "Al", "Al", "P", "P", "P", "P", "P", "Al", "Al", "Al", "Al", "Al", "P", "P", "P", "P", "P", "Al", "Al", "Al", "Al", "Al", "P", "P", "P", "P", "P", "Al", "Al", "Al", "Al", "Al", "P", "P", "P", "P", "P", "Al", "Al", "Al", "Al", "Al", "P", "P", "P", "P", "P", "Al", "Al", "Al", "Al", "Al", "P", "P", "P", "P", "P", "Al", "Al", "Al", "Al", "Al", "P", "P", "P", "P", "P", "Al", "Al", "Al", "Al", "V", "V", "V", "V", "P", "P", "P", "P", "P", "P", "V", "V", "V", "V", "V", "V", "V", "V", "V", "V", "V", "V", "V", "V", "V", "V", "V", "V", "V", "V", "V", "V", "V", "V", "V", "V", "V", "V", "V", "V", "V", "V", "V", "V", "V", "V", "V", "V", "V", "V"], "cartesian_positions_angstrom": [[-3.794, 7.424, -14.523], [1.03, 2.578, -14.487], [-0.902, 8.427, -14.46], [0.063, 5.497, -14.443], [-1.864, 1.629, -14.456], [2.976, 6.482, -14.465], [-2.835, 4.511, -14.452], [-5.743, 3.564, -14.455], [1.016, 7.429, -13.085], [-4.742, 5.426, -13.082], [-1.797, 6.424, -13.026], [1.992, 4.546, -13.068], [-2.851, 9.418, -13.033], [-0.87, 3.594, -13.044], [0.071, 0.645, -13.008], [-3.818, 2.608, -12.994], [-3.713, 7.346, -11.842], [1.122, 2.516, -11.627], [-0.992, 8.468, -11.642], [0.122, 5.51, -11.375], [-1.847, 1.696, -11.514], [-2.709, 4.517, -11.518], [2.868, 6.467, -11.474], [-5.77, 3.58, -11.479], [0.9, 7.591, -10.682], [-0.688, 3.546, -10.579], [-4.526, 5.614, -10.553], [-3.131, 9.136, -10.527], [0.02, 0.667, -10.445], [-3.805, 2.605, -10.427], [-5.458, 7.942, -10.217], [-1.483, 5.72, -9.105], [-6.174, 5.652, -8.883], [1.241, 6.001, -8.859], [-1.915, 1.957, -8.909], [-1.651, 9.654, -8.796], [1.929, 3.876, -7.649], [-1.878, 7.643, -7.599], [-1.922, 3.909, -7.549], [-5.807, 3.833, -7.449], [1.894, 7.785, -7.48], [-0.026, 7.737, -6.132], [-3.828, 3.884, -6.143], [-3.851, 7.732, -6.232], [-0.03, -0.022, -6.128], [0.007, 3.877, -6.192], [0.0, 9.673, -4.788], [-3.869, 5.804, -4.788], [-3.869, 9.673, -4.788], [0.0, 1.935, -4.788], [0.0, 5.804, -4.788], [1.935, 5.804, -3.42], [-1.935, 1.935, -3.42], [-1.935, 5.804, -3.42], [-1.935, 9.673, -3.42], [-5.804, 5.804, -3.42], [1.935, 7.738, -2.052], [-1.935, 3.869, -2.052], [-1.935, 7.738, -2.052], [-5.804, 3.869, -2.052], [1.935, 3.869, -2.052], [-3.869, 7.738, -0.684], [0.0, 0.0, -0.684], [0.0, 3.869, -0.684], [0.0, 7.738, -0.684], [-3.869, 3.869, -0.684], [-3.869, 9.673, 0.684], [0.0, 1.935, 0.684], [0.0, 5.804, 0.684], [-3.869, 1.935, 0.684], [-3.869, 5.804, 0.684], [-1.935, 5.804, 2.052], [-1.935, 9.673, 2.052], [-5.804, 5.804, 2.052], [1.935, 5.804, 2.052], [-1.935, 1.935, 2.052], [-1.935, 7.738, 3.42], [-5.804, 3.869, 3.42], [1.935, 3.869, 3.42], [1.935, 7.738, 3.42], [-1.935, 3.869, 3.42], [0.0, 3.869, 4.788], [0.0, 7.738, 4.788], [-3.869, 3.869, 4.788], [-3.869, 7.738, 4.788], [0.0, 0.0, 4.788], [-0.032, 5.787, 6.16], [-3.821, 1.943, 6.151], [-3.941, 5.817, 6.206], [-3.884, 9.663, 6.138], [0.01, 1.957, 6.172], [-1.918, 9.656, 7.43], [1.923, 5.771, 7.518], [-1.896, 1.959, 7.562], [-1.987, 5.771, 7.524], [-5.874, 5.926, 7.647], [1.861, 7.711, 8.807], [-5.84, 3.859, 8.823], [-1.76, 7.703, 8.886], [-1.96, 3.887, 9.036], [1.828, 3.986, 9.094], [-3.976, 11.184, 10.095], [-3.797, 7.312, 10.202], [-0.336, 5.325, 10.221], [-4.013, 4.38, 10.261], [-1.956, 9.592, 10.238], [0.084, 8.279, 10.336], [-1.752, 3.296, 11.579], [1.655, 4.29, 11.668], [-3.581, 9.137, 11.832], [-4.236, 2.389, 11.85], [-2.412, 5.987, 11.902], [-5.433, 5.535, 11.926], [-0.618, 0.802, 11.99], [0.575, 6.875, 12.03], [-1.459, 8.095, 12.741], [-6.343, 3.378, 12.776], [-0.519, 5.081, 13.034], [-3.507, 4.281, 13.042], [-2.558, 1.324, 13.074], [0.456, 2.488, 13.11], [-4.288, 7.217, 13.075], [2.478, 6.275, 13.125], [-4.45, 2.322, 14.393], [-3.369, 9.15, 14.408], [-0.514, 0.451, 14.497], [-2.437, 6.189, 14.444], [-5.364, 5.262, 14.48], [0.417, 7.15, 14.495], [-1.506, 3.315, 14.56], [1.438, 4.292, 14.594], [2.397, 6.229, 15.966], [-4.363, 7.172, 15.941], [-1.496, 8.154, 15.856], [-0.543, 5.255, 15.974], [0.443, 2.326, 15.995], [-6.334, 3.312, 15.849], [-3.457, 4.284, 15.931], [-2.499, 1.362, 15.938], [0.43, 7.202, 17.369], [1.397, 4.276, 17.402], [-3.424, 9.124, 17.331], [-2.482, 6.232, 17.35], [-1.516, 3.306, 17.394], [-0.532, 0.392, 17.382], [-5.378, 5.226, 17.377], [-4.415, 2.343, 17.322], [-1.5, 8.182, 18.759], [-0.542, 5.265, 18.788], [2.376, 6.216, 18.82], [-4.406, 7.185, 18.821], [-3.456, 4.264, 18.766], [-2.485, 1.37, 18.79], [0.412, 2.328, 18.829], [-6.335, 3.291, 18.799]]}}, {"contact_face": "(110)", "contact_strains_percent": [0.5, -5.2], "area_angstrom2": 89.8, "formula": "Al48P54V86", "electron_barrier_eV": 0.84, "hole_barrier_eV": 1.42, "interface_energy_J_per_m2": 0.11, "rough_electron_barriers_at_the_semiconductors_upper_and_lower_faces_from_the_field_in_its_middle_eV": [0.57, 1.11], "depth_of_the_deepest_atom_whose_bonding_differs_from_the_bulks_angstrom": 4.0, "k_mesh": [4, 2, 1], "largest_force_eV_per_angstrom": 0.111, "relaxation_settled": true, "thickest_mixed_layer_angstrom": 2.4, "contact_atoms": 86, "contact_atoms_over_3.6_angstrom_from_the_semiconductors": 36, "structure_from_the_learned_potential": {"lattice_angstrom": [[-7.738, 0.0, 0.0], [-3.869, -11.608, 0.0], [-3.526, -0.645, 35.129]], "species": ["V", "V", "V", "V", "V", "V", "V", "V", "V", "V", "V", "V", "V", "V", "V", "P", "P", "P", "V", "V", "V", "V", "V", "V", "V", "V", "V", "V", "V", "V", "P", "P", "P", "V", "Al", "Al", "Al", "Al", "Al", "Al", "P", "P", "P", "P", "P", "P", "Al", "Al", "Al", "Al", "Al", "Al", "P", "P", "P", "P", "P", "P", "Al", "Al", "Al", "Al", "Al", "Al", "P", "P", "P", "P", "P", "P", "Al", "Al", "Al", "Al", "Al", "Al", "P", "P", "P", "P", "P", "P", "Al", "Al", "Al", "Al", "Al", "Al", "P", "P", "P", "P", "P", "P", "Al", "Al", "Al", "Al", "Al", "Al", "P", "P", "P", "P", "P", "P", "Al", "Al", "Al", "Al", "Al", "Al", "P", "P", "P", "P", "P", "P", "Al", "Al", "Al", "Al", "Al", "Al", "V", "V", "P", "P", "V", "V", "V", "V", "V", "V", "V", "V", "V", "V", "V", "P", "P", "P", "P", "V", "V", "V", "V", "V", "V", "V", "V", "V", "V", "V", "V", "V", "V", "V", "V", "V", "V", "V", "V", "V", "V", "V", "V", "V", "V", "V", "V", "V", "V", "V", "V", "V", "V", "V", "V", "V", "V", "V", "V", "V", "V", "V", "V", "V"], "cartesian_positions_angstrom": [[-8.63, -10.892, -13.801], [-6.609, -0.939, -13.777], [-4.41, -7.926, -13.666], [-5.707, -11.716, -13.727], [-7.31, -7.077, -13.63], [-5.157, -5.552, -13.599], [-5.906, -3.244, -13.567], [-3.663, -10.206, -13.639], [-6.53, -9.407, -13.609], [-9.354, -8.586, -13.58], [-8.019, -4.727, -13.537], [-3.856, -1.636, -13.584], [-2.352, -6.291, -13.543], [-3.082, -3.935, -13.524], [-0.982, -2.409, -13.552], [-7.367, -11.27, -11.906], [-0.171, -0.532, -11.932], [-5.828, -7.604, -11.762], [-6.515, -5.258, -11.552], [-4.569, -3.623, -11.411], [-5.236, -10.078, -11.495], [-9.982, -10.493, -11.476], [-3.06, -8.164, -11.456], [-2.317, -1.681, -11.434], [-8.676, -6.688, -11.359], [-5.368, -1.231, -11.398], [-1.754, -4.342, -11.391], [-3.904, -5.912, -11.276], [-7.82, -9.035, -11.293], [-7.458, -2.801, -11.135], [-7.852, -4.916, -9.778], [-3.815, -2.094, -9.771], [-3.792, -9.55, -9.752], [-7.638, -0.258, -9.626], [-5.536, -5.693, -8.996], [-2.364, -5.828, -8.991], [-9.198, -9.55, -9.001], [-6.209, -9.62, -8.983], [-1.588, -2.146, -8.86], [-5.974, -2.128, -8.836], [-1.855, -0.006, -7.62], [-5.856, 0.019, -7.624], [-5.811, -7.687, -7.616], [-9.64, -7.704, -7.54], [-2.001, -3.968, -7.444], [-5.802, -3.945, -7.392], [-7.712, -7.696, -6.182], [-7.782, -3.904, -6.129], [-3.875, -7.751, -6.2], [-3.883, -3.857, -6.088], [-3.86, -0.034, -6.232], [0.011, 0.028, -6.151], [-7.738, -5.804, -4.788], [-7.738, -1.935, -4.788], [-3.869, -5.804, -4.788], [-3.869, -1.935, -4.788], [-7.738, -9.673, -4.788], [-3.869, -9.673, -4.788], [-5.804, -9.673, -3.42], [-5.804, -5.804, -3.42], [-9.673, -9.673, -3.42], [-1.935, -5.804, -3.42], [-1.935, -1.935, -3.42], [-5.804, -1.935, -3.42], [-5.804, -7.738, -2.052], [-5.804, -3.869, -2.052], [-9.673, -7.738, -2.052], [-1.935, -3.869, -2.052], [-1.935, 0.0, -2.052], [-5.804, 0.0, -2.052], [-3.869, -11.608, -0.684], [-3.869, -7.738, -0.684], [-7.738, -11.608, -0.684], [-7.738, -7.738, -0.684], [-7.738, -3.869, -0.684], [-3.869, -3.869, -0.684], [-3.869, -9.673, 0.684], [-3.869, -5.804, 0.684], [-7.738, -9.673, 0.684], [-7.738, -5.804, 0.684], [-7.738, -1.935, 0.684], [-3.869, -1.935, 0.684], [-5.804, -1.935, 2.052], [-9.673, -9.673, 2.052], [-1.935, -1.935, 2.052], [-5.804, -9.673, 2.052], [-5.804, -5.804, 2.052], [-1.935, -5.804, 2.052], [-9.673, -11.608, 3.42], [-9.673, -7.738, 3.42], [-5.804, -11.608, 3.42], [-5.804, -7.738, 3.42], [-5.804, -3.869, 3.42], [-1.935, -3.869, 3.42], [-3.869, -3.869, 4.788], [-7.738, -11.608, 4.788], [-7.738, -3.869, 4.788], [-3.869, -11.608, 4.788], [-3.869, -7.738, 4.788], [-7.738, -7.738, 4.788], [-3.871, -1.938, 6.125], [-7.756, -9.667, 6.218], [-7.762, -1.94, 6.134], [-3.814, -9.675, 6.224], [-3.892, -5.802, 6.156], [-7.722, -5.8, 6.147], [-1.955, -2.01, 7.476], [-1.933, -5.788, 7.47], [-5.813, -1.958, 7.44], [-5.784, -9.614, 7.528], [-5.815, -5.855, 7.547], [-9.648, -9.631, 7.693], [-2.007, -0.051, 8.809], [-9.614, -7.586, 8.951], [-1.991, -3.89, 8.873], [-5.822, -0.15, 8.935], [-5.827, -3.863, 8.865], [-5.734, -7.728, 9.035], [-7.854, -0.437, 10.2], [-7.678, -7.118, 10.357], [-3.772, -7.047, 10.329], [-3.832, -0.541, 10.339], [-7.82, -3.994, 10.284], [-3.883, -4.124, 10.338], [-5.85, -2.186, 10.625], [-6.002, -10.022, 10.708], [-8.251, -9.65, 11.045], [-3.723, -9.587, 11.159], [-6.845, -4.947, 12.5], [-7.477, -2.406, 12.509], [-4.383, -2.754, 12.504], [-1.797, -3.902, 12.581], [-3.761, -5.394, 12.63], [-7.161, -11.068, 12.702], [-7.677, -8.178, 12.769], [-4.234, -11.56, 12.721], [-9.838, -9.971, 12.748], [-3.069, -7.755, 12.836], [-5.128, -9.307, 12.976], [-5.616, -0.744, 12.948], [-2.208, -1.58, 13.01], [-8.97, -6.177, 13.059], [-5.586, -6.958, 13.086], [-5.222, -4.995, 14.748], [-5.985, -2.712, 14.7], [-8.057, -4.299, 14.758], [-3.133, -3.425, 14.775], [-3.947, -1.157, 14.814], [-9.318, -8.058, 14.917], [-8.562, -10.417, 14.889], [-7.267, -6.533, 14.901], [-5.721, -11.278, 14.908], [-6.496, -8.895, 14.968], [-3.634, -9.665, 14.989], [-6.802, -0.379, 14.96], [-0.988, -2.018, 14.968], [-2.451, -5.712, 15.022], [-4.37, -7.33, 15.08], [-5.836, -6.93, 17.147], [-7.906, -8.475, 17.077], [-9.973, -10.04, 17.093], [-4.564, -3.065, 16.978], [-6.611, -4.646, 17.008], [-8.683, -6.147, 17.127], [-2.988, -7.704, 17.182], [-5.097, -9.272, 17.14], [-7.179, -10.858, 17.041], [-5.36, -0.776, 17.065], [-7.365, -2.35, 17.071], [-1.71, -3.861, 17.086], [-3.811, -5.36, 17.138], [-4.328, -11.613, 17.106], [-2.505, -1.578, 17.067], [-7.27, -6.547, 19.332], [-9.339, -8.101, 19.327], [-3.675, -9.63, 19.321], [-5.957, -2.692, 19.305], [-8.002, -4.259, 19.331], [-2.355, -5.772, 19.357], [-4.465, -7.303, 19.35], [-6.52, -8.868, 19.319], [-8.598, -10.451, 19.3], [-6.788, -0.374, 19.251], [-1.049, -1.967, 19.254], [-3.143, -3.485, 19.311], [-5.202, -5.0, 19.352], [-5.781, -11.202, 19.239], [-3.912, -1.184, 19.228]]}, "structure_relaxed_in_r2scan": {"lattice_angstrom": [[-7.738, 0.0, 0.0], [-3.869, -11.608, 0.0], [-3.519, -0.656, 35.088]], "species": ["V", "V", "V", "V", "V", "V", "V", "V", "V", "V", "V", "V", "V", "V", "V", "P", "P", "P", "V", "V", "V", "V", "V", "V", "V", "V", "V", "V", "V", "V", "P", "P", "P", "V", "Al", "Al", "Al", "Al", "Al", "Al", "P", "P", "P", "P", "P", "P", "Al", "Al", "Al", "Al", "Al", "Al", "P", "P", "P", "P", "P", "P", "Al", "Al", "Al", "Al", "Al", "Al", "P", "P", "P", "P", "P", "P", "Al", "Al", "Al", "Al", "Al", "Al", "P", "P", "P", "P", "P", "P", "Al", "Al", "Al", "Al", "Al", "Al", "P", "P", "P", "P", "P", "P", "Al", "Al", "Al", "Al", "Al", "Al", "P", "P", "P", "P", "P", "P", "Al", "Al", "Al", "Al", "Al", "Al", "P", "P", "P", "P", "P", "P", "Al", "Al", "Al", "Al", "Al", "Al", "V", "V", "P", "P", "V", "V", "V", "V", "V", "V", "V", "V", "V", "V", "V", "P", "P", "P", "P", "V", "V", "V", "V", "V", "V", "V", "V", "V", "V", "V", "V", "V", "V", "V", "V", "V", "V", "V", "V", "V", "V", "V", "V", "V", "V", "V", "V", "V", "V", "V", "V", "V", "V", "V", "V", "V", "V", "V", "V", "V", "V", "V", "V", "V"], "cartesian_positions_angstrom": [[-8.617, -10.855, -13.809], [-6.587, -0.92, -13.758], [-4.43, -7.898, -13.685], [-5.702, -11.701, -13.744], [-7.317, -7.078, -13.64], [-5.181, -5.536, -13.594], [-5.884, -3.241, -13.532], [-3.663, -10.176, -13.664], [-6.531, -9.393, -13.621], [-9.391, -8.548, -13.578], [-8.025, -4.729, -13.552], [-3.86, -1.623, -13.581], [-2.365, -6.292, -13.531], [-3.075, -3.947, -13.518], [-0.976, -2.395, -13.537], [-7.317, -11.262, -11.936], [-0.19, -0.5, -11.959], [-5.871, -7.619, -11.743], [-6.496, -5.265, -11.566], [-4.574, -3.619, -11.42], [-5.236, -10.039, -11.527], [-10.022, -10.437, -11.499], [-3.061, -8.127, -11.452], [-2.288, -1.71, -11.462], [-8.689, -6.692, -11.396], [-5.345, -1.171, -11.347], [-1.781, -4.323, -11.387], [-3.919, -5.915, -11.29], [-7.836, -9.057, -11.283], [-7.448, -2.754, -11.101], [-7.845, -4.885, -9.793], [-3.777, -2.108, -9.758], [-3.818, -9.529, -9.753], [-7.534, -0.257, -9.672], [-5.565, -5.706, -9.008], [-2.351, -5.845, -9.008], [-9.231, -9.605, -9.007], [-6.217, -9.644, -8.99], [-1.525, -2.162, -8.876], [-5.933, -2.138, -8.814], [-1.874, -0.025, -7.62], [-5.848, -0.005, -7.59], [-5.819, -7.697, -7.621], [-9.65, -7.73, -7.555], [-1.98, -3.983, -7.459], [-5.786, -3.964, -7.394], [-7.72, -7.698, -6.186], [-7.768, -3.909, -6.131], [-3.882, -7.752, -6.208], [-3.863, -3.856, -6.093], [-3.845, -0.04, -6.222], [-0.005, 0.029, -6.154], [-7.738, -5.804, -4.788], [-7.738, -1.935, -4.788], [-3.869, -5.804, -4.788], [-3.869, -1.935, -4.788], [-7.738, -9.673, -4.788], [-3.869, -9.673, -4.788], [-5.804, -9.673, -3.42], [-5.804, -5.804, -3.42], [-9.673, -9.673, -3.42], [-1.935, -5.804, -3.42], [-1.935, -1.935, -3.42], [-5.804, -1.935, -3.42], [-5.804, -7.738, -2.052], [-5.804, -3.869, -2.052], [-9.673, -7.738, -2.052], [-1.935, -3.869, -2.052], [-1.935, 0.0, -2.052], [-5.804, 0.0, -2.052], [-3.869, -11.608, -0.684], [-3.869, -7.738, -0.684], [-7.738, -11.608, -0.684], [-7.738, -7.738, -0.684], [-7.738, -3.869, -0.684], [-3.869, -3.869, -0.684], [-3.869, -9.673, 0.684], [-3.869, -5.804, 0.684], [-7.738, -9.673, 0.684], [-7.738, -5.804, 0.684], [-7.738, -1.935, 0.684], [-3.869, -1.935, 0.684], [-5.804, -1.935, 2.052], [-9.673, -9.673, 2.052], [-1.935, -1.935, 2.052], [-5.804, -9.673, 2.052], [-5.804, -5.804, 2.052], [-1.935, -5.804, 2.052], [-9.673, -11.608, 3.42], [-9.673, -7.738, 3.42], [-5.804, -11.608, 3.42], [-5.804, -7.738, 3.42], [-5.804, -3.869, 3.42], [-1.935, -3.869, 3.42], [-3.869, -3.869, 4.788], [-7.738, -11.608, 4.788], [-7.738, -3.869, 4.788], [-3.869, -11.608, 4.788], [-3.869, -7.738, 4.788], [-7.738, -7.738, 4.788], [-3.887, -1.94, 6.13], [-7.763, -9.665, 6.223], [-7.749, -1.94, 6.134], [-3.817, -9.673, 6.229], [-3.891, -5.8, 6.148], [-7.719, -5.8, 6.145], [-1.951, -2.001, 7.459], [-1.933, -5.785, 7.472], [-5.819, -1.976, 7.482], [-5.792, -9.6, 7.539], [-5.809, -5.859, 7.542], [-9.65, -9.626, 7.716], [-2.009, -0.058, 8.788], [-9.63, -7.572, 8.965], [-2.002, -3.872, 8.842], [-5.819, -0.151, 8.972], [-5.835, -3.886, 8.912], [-5.751, -7.701, 9.038], [-7.884, -0.467, 10.216], [-7.688, -7.099, 10.371], [-3.803, -7.014, 10.344], [-3.766, -0.576, 10.361], [-7.866, -3.948, 10.277], [-3.848, -4.085, 10.365], [-5.842, -2.147, 10.649], [-5.952, -10.089, 10.718], [-8.21, -9.64, 11.035], [-3.708, -9.605, 11.186], [-6.861, -4.977, 12.457], [-7.475, -2.385, 12.493], [-4.407, -2.741, 12.513], [-1.775, -3.92, 12.612], [-3.723, -5.42, 12.626], [-7.182, -11.065, 12.724], [-7.654, -8.2, 12.786], [-4.246, -11.539, 12.727], [-9.807, -10.001, 12.756], [-3.036, -7.788, 12.832], [-5.124, -9.292, 13.007], [-5.615, -0.762, 12.981], [-2.214, -1.586, 12.986], [-8.945, -6.189, 13.034], [-5.578, -6.944, 13.064], [-5.223, -5.002, 14.753], [-5.98, -2.703, 14.72], [-8.063, -4.276, 14.769], [-3.14, -3.441, 14.777], [-3.948, -1.179, 14.847], [-9.314, -8.05, 14.9], [-8.556, -10.43, 14.887], [-7.264, -6.522, 14.898], [-5.726, -11.291, 14.882], [-6.496, -8.897, 14.981], [-3.626, -9.671, 14.979], [-6.806, -0.381, 14.977], [-1.006, -2.017, 14.97], [-2.453, -5.703, 15.011], [-4.369, -7.333, 15.075], [-5.837, -6.914, 17.152], [-7.908, -8.445, 17.038], [-9.977, -10.045, 17.05], [-4.566, -3.064, 16.96], [-6.605, -4.651, 16.985], [-8.704, -6.137, 17.137], [-3.002, -7.679, 17.148], [-5.097, -9.255, 17.119], [-7.178, -10.879, 17.024], [-5.371, -0.796, 17.075], [-7.366, -2.361, 17.063], [-1.71, -3.866, 17.067], [-3.803, -5.36, 17.117], [-4.341, -11.615, 17.08], [-2.485, -1.588, 17.089], [-7.276, -6.548, 19.341], [-9.366, -8.08, 19.279], [-3.698, -9.622, 19.291], [-5.95, -2.7, 19.286], [-7.987, -4.266, 19.322], [-2.368, -5.764, 19.329], [-4.463, -7.289, 19.324], [-6.542, -8.852, 19.277], [-8.606, -10.448, 19.261], [-6.801, -0.381, 19.204], [-1.026, -1.977, 19.257], [-3.114, -3.473, 19.323], [-5.196, -5.006, 19.324], [-5.778, -11.199, 19.21], [-3.906, -1.182, 19.195]]}}], "notes_on_the_results": {"notes": ["in cells 1 and 2 the two interfaces together are rich in the semiconductor's anions, as the search could choose among a face's endings and add atoms; a real contact with fewer to draw on could have another barrier", "in all of its cells the two crystals have mixed, so the interface isn't abrupt: the barrier there is that of the mixed layer found, and not of the contact's own crystal and face, and the interface energy includes the heat of that reaction, as far as this thin cell and short search let it go", "the search could add or remove atoms at the chemical potentials given, as if from a reservoir, and the interface energy includes what that gained; had the two crystals been their only source, with pure elements left over, the same cells would give 0.51 J/m², or less if those elements reacted in turn"]}, "run_times": ["structure search with the learned potential PET-MAD, 7 runs (91 to 188 atoms): 414 to 884 s each on 16 vCPUs (AMD EPYC).", "r²SCAN relaxation in our DFT code, 2 runs (155 to 188 atoms): 145 to 378 s each on 16 vCPUs (AMD EPYC, Intel Xeon).", "r²SCAN single point in our DFT code (155 atoms): 1,017 s on 16 vCPUs (AMD EPYC).", "r²SCAN single point in our DFT code (188 atoms): 181 s on 16 vCPUs (AMD EPYC)."]}